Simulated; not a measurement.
{"material": "AuSn₂ with Pt on 2 of 8 Au sites", "family": "alloyed compounds of solder joints and wire bonds", "design": {"compound": "AuSn2", "pad_additive": "Pt", "pad_percent": 20, "solder_additive": "none", "solder_percent": 30}, "formula": "Au3PtSn8", "started_from": "a measured structure of the plain compound (Zeitschrift für Naturforschung B 61, 108, 2006; Crystallography Open Database 7209398)", "space_group_of_that_start": "Pbca", "method": "r²SCAN, at 0 K, with the cell and atoms relaxed and without spin–orbit coupling", "check_against_measurements": {"summary": "For plain compounds the change of volume passed its check against diffraction, where differences between two missed by 1.6 percentage points (root mean square, 106 crystals), or 2.1 for those of Fe and Co (19). So did an additive's effect on it in alloys without Fe or Co, missing by 0.8 in 10 series. The heat was compared with calorimetry on 52 crystals, and on 11 additions, whose effects it missed by 3.7 kJ for each mole of atoms, against a bar of 2.5, and the energy above rivals is unchecked.", "properties": {"change of volume": {"bar": "missed, with an error in an additive's effect of 1.01 percentage points in alloys with Fe or Co, the only ones that missed, against a bar of 1 and 1.7 for predicting no change", "least_change_taken_as_resolved": "2.2 percentage points"}, "heat of reaction": {"bar": "missed, with an error in a change of 11 kJ for each mole of atoms, against a bar of 8 and 27 for predicting no change", "least_change_taken_as_resolved": "11.1 kJ/mol of atoms"}}}, "warnings": "The compound is in the lowest of the ordered structures that were tried, which isn't always the one that is known, and it may form only when hot or under pressure. Most measured compounds of Cu, Ni, Fe and Co give out more heat than is calculated, so a positive heat needn't mean that one doesn't form. The rivals are the elements and a list of binary compounds, calculated in the same way, with no solid solutions or ternary compounds. Phonons aren't tested.", "volume_change_on_forming_from_the_solid_elements_percent": 0.69, "heat_of_formation_kJ_per_mole_of_atoms": -24.57, "energy_above_its_rivals_kJ_per_mole_of_atoms": 0.43, "rivals_lowest_mixture_by_shares_of_the_atoms": {"AuSn2": 0.75, "PtSn2": 0.25}, "largest_move_of_an_atom_on_relaxing_angstrom": 0.19, "largest_strain_of_the_cells_shape_percent": 2.1, "passes_the_test_of_stability": true, "test_of_stability": "On relaxing, no atom moves by over 0.6 Å and the cell's shape strains by at most 12%. The crystal also lies at most 5 kJ for each mole of atoms above its rivals, or, if the compound without additives already lies above its own rivals, at most 5 kJ more than that.", "volume_cubic_angstrom_per_atom": 24.201, "density_g_per_cm3": 9.924, "structure_before_relaxing": {"cell_angstrom": [[6.9602, 0.0, 0.0], [0.0, 7.0742, 0.0], [0.0, 0.0, 11.8791]], "symbols": ["Au", "Au", "Au", "Au", "Au", "Au", "Pt", "Pt", "Sn", "Sn", "Sn", "Sn", "Sn", "Sn", "Sn", "Sn", "Sn", "Sn", "Sn", "Sn", "Sn", "Sn", "Sn", "Sn"], "fractional_positions": [[0.0118, 0.1081, 0.1165], [0.9882, 0.8919, 0.8835], [0.4882, 0.8919, 0.6165], [0.5118, 0.1081, 0.3835], [0.5118, 0.3919, 0.8835], [0.4882, 0.6081, 0.1165], [0.9882, 0.6081, 0.3835], [0.0118, 0.3919, 0.6165], [0.1291, 0.0278, 0.6723], [0.8709, 0.9722, 0.3277], [0.3709, 0.9722, 0.1723], [0.6291, 0.0278, 0.8277], [0.6291, 0.4722, 0.3277], [0.3709, 0.5278, 0.6723], [0.8709, 0.5278, 0.8277], [0.1291, 0.4722, 0.1723], [0.1474, 0.2488, 0.4106], [0.8526, 0.7512, 0.5894], [0.3526, 0.7512, 0.9106], [0.6474, 0.2488, 0.0894], [0.6474, 0.2512, 0.5894], [0.3526, 0.7488, 0.4106], [0.8526, 0.7488, 0.0894], [0.1474, 0.2512, 0.9106]]}, "structure_after_relaxing": {"cell_angstrom": [[6.8395, 0.0108, 0.0107], [0.0108, 7.0188, -0.0139], [0.0189, -0.0269, 12.0994]], "symbols": ["Au", "Au", "Au", "Au", "Au", "Au", "Pt", "Pt", "Sn", "Sn", "Sn", "Sn", "Sn", "Sn", "Sn", "Sn", "Sn", "Sn", "Sn", "Sn", "Sn", "Sn", "Sn", "Sn"], "fractional_positions": [[0.01267, 0.11658, 0.12476], [0.98733, 0.88342, 0.87524], [0.48762, 0.88993, 0.61786], [0.51238, 0.11007, 0.38214], [0.51319, 0.38438, 0.88016], [0.48681, 0.61562, 0.11984], [0.99358, 0.60488, 0.38607], [0.00642, 0.39512, 0.61393], [0.11777, 0.03895, 0.6717], [0.88223, 0.96105, 0.3283], [0.37838, 0.98149, 0.17662], [0.62162, 0.01851, 0.82338], [0.63573, 0.47908, 0.32803], [0.36427, 0.52092, 0.67197], [0.88276, 0.50827, 0.81841], [0.11724, 0.49173, 0.18159], [0.1399, 0.25414, 0.42011], [0.8601, 0.74586, 0.57989], [0.35358, 0.741, 0.91421], [0.64642, 0.259, 0.08579], [0.64983, 0.25076, 0.58313], [0.35017, 0.74924, 0.41687], [0.85275, 0.76091, 0.07799], [0.14725, 0.23909, 0.92201]]}, "additives_sites": "One ordered arrangement, the lowest that the learned potential PET-MAD found on relaxing candidates. It also gave the starting volume.", "unused_percentage": "Where the design's additive is \"none\", nothing is added, and the percentage beside it has no effect.", "run_times": ["search of arrangements with the learned potential PET-MAD (24 atoms): 43 s on 16 vCPUs (AMD EPYC).", "r²SCAN relaxation of the cell (24 atoms): 605 s on 16 vCPUs (Intel Xeon).", "r²SCAN relaxation of the cell (24 atoms): 769 s on 60 vCPUs (Intel Xeon).", "r²SCAN bands in the DFT code (24 atoms): 50 s on 60 vCPUs (AMD EPYC)."]}